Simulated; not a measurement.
{"formula": "Cd3BeS4", "space_group": "P-43m", "property": "electronic permittivity and Born charges", "method": {"name": "HSE06 perturbation theory, with the ions held, on the structure from r²SCAN", "program": "dft", "known_error": "In our tests of HSE06 on 19 crystals without moments, the electronic permittivity was typically 2% from the measured one, and at worst 35% too low."}, "notes": ["The indices and the reflectance, at normal incidence, hold well below the gap and above the vibrations, and the polarisability is by Clausius and Mossotti's relation.", "Tensors have x along a and y in the plane of a and b, and a Born tensor is that of the atom at its site's listed position, with a row for each direction of the field.", "The structure's stability wasn't tested in HSE06.", "The remaining notes are on the crystal's structure and ground state.", "The gap in r²SCAN is typically 20 to 30% too narrow, by our tests."], "values": {"electronic_permittivity": 5.19, "refractive_index": 2.28, "principal_refractive_indices": [2.277, 2.277, 2.277], "birefringence": 0.0, "reflectance_below_the_gap": 0.152, "electronic_polarisability_Å3_per_formula_unit": 24.6, "electronic_permittivity_tensor": [[5.19, 0, 0], [0, 5.19, 0], [0, 0, 5.19]], "born_charges_e": [{"site": "Cd", "mean": 2.17, "tensor": [[1.83, 0, 0], [0, 2.34, 0], [0, 0, 2.34]]}, {"site": "Be", "mean": 1.85}, {"site": "S", "mean": -2.09, "tensor": [[-2.09, -0.13, -0.13], [-0.13, -2.09, -0.13], [-0.13, -0.13, -2.09]]}]}, "structure": {"cell": {"a": 5.616}, "sites": [["Cd", "3c", 0, 0.5, 0.5], ["Be", "1a", 0, 0, 0], ["S", "4e", 0.2216, 0.2216, 0.2216]], "relaxed_in": "r²SCAN", "starting_structure": "a calculated one from the Alexandria database"}, "ground_state": {"method": "r²SCAN", "program": "dft", "energy_above_hull_meV_per_atom": 51, "magnetic_order": "none"}, "run_times": {"this_property": ["HSE06 single point (8 atoms, 32 k-points): 15 s on 16 vCPUs (Intel Xeon).", "HSE06 DFPT permittivity and Born charges with their ground state (8 atoms, 32 k-points, further k-points of its own for the field's response): 89 s on 16 vCPUs (Intel Xeon).", "Together these used 28 vCPU-minutes."]}}